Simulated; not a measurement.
{"material": "amorphous SiO₂/largely crystalline HfO₂ with an oxide layer of 75% Ho and 25% Gd", "family": "dipole layers between amorphous silica and largely crystalline hafnia", "design": {"dopant": "Ho", "codopant": "Gd", "share": 25}, "added_cations_1e14_per_cm2": {"Gd": 1.81, "Ho": 5.44}, "method": "Learned potentials made this structure. NEP89 quenched the two films, and PET-MAD relaxed them, and then, with every mass set to 25 u, melted the middle of the stack at 5000 K, held it at 3200 K for 4.5 ps, cooled it to 1400 K in 9 ps and then to 100 K, and relaxed it. r²SCAN in VASP at 420 eV (PAW, Γ point, dipole correction) then relaxed it for up to 12 steps, towards 0.12 eV/Å. Atoms tagged 0 stayed where the potentials put them, and those tagged 2 moved as one body. A threshold shift is the vacuum step of a blank, which is the same stack with a layer of HfO₂, less this stack's. The learned potential is poor for open 4f shells, so it melted Y in place of Gd, and only the DFT relaxation tells the two apart. There Gd is trivalent, with its 4f electrons held in the core, so their levels are left out of the gap. The learned potential is poor for open 4f shells, so it melted Y in place of Ho, and only the DFT relaxation tells the two apart. There Ho is trivalent, with its 4f electrons held in the core, so their levels are left out of the gap. Our DFT code has no PAW file of Eu, Gd or Yb with 4f in the core, so VASP calculated these cells. The undoped ones are our DFT code's.", "check_against_measurements": "This method missed its check: for six elements, differences between mean shifts were 0.32 V off, where 0.25 was allowed and predicting no change gives 0.44. That supports a large change's direction, and not its size. The other quantities are unchecked. Measured with Gd alone, in other stacks: about −0.35 V from a cap of unknown dose, though +0.11 V without the gate's silicon overlayer (Caraveo-Frescas et al., Applied Physics Letters, 2012). No measured shift was compared for Ho.", "limits": "There is no silicon channel, gate metal or fixed charge, and the layer was put at the interface by hand. The potentials have no explicit long-range electrostatics. PET-MAD's energies favour large dipoles more than r²SCAN's do, so it probably exaggerates differences between layers. The slab's free faces can set its gap. The melt's height is fixed by an assumed volume for each oxide, which the added thickness mostly repeats.", "note": "This is one small glass. Its step scatters from glass to glass by 0.6 to 1.2 V, depending on the layer, so only the mean of many is a prediction. A state's shares are of its weight inside VASP's PAW spheres, and another division would give other shares.", "caution": "Some of these results are doubtful; see the notes after them.", "zero_of_the_shifts": "The blank only adds HfO₂ to HfO₂, which should shift nothing, yet its vacuum step lies 0.26 ± 0.05 V from that of the stack with no layer, for an unknown cause. So the zero of these shifts is unsure by about that much, and those from the blank were mostly more negative than the measured ones. This layer's mean shift is negative from the blank and positive from the stack with no layer, so the calculation doesn't show which way it moves a threshold.", "threshold_shift_of_all_cells_V": {"mean": -0.245, "standard_error": 0.076, "cells": 127, "mean_from_the_stack_with_no_layer": 0.015}, "r2SCAN": {"vacuum_step_hafnia_less_silica_eV": -1.227, "slab_gap_eV": 3.721, "highest_filled_state_shares": {"O": 0.94, "Si": 0.0, "Hf": 0.01, "Gd": 0.02, "Ho": 0.02}, "lowest_empty_state_shares": {"O": 0.21, "Si": 0.0, "Hf": 0.77, "Gd": 0.0, "Ho": 0.02}, "threshold_shift_V": -0.448, "largest_force_left_eV_per_angstrom": 0.111, "dopants": {"Gd": {"effective_coordination_number": 4.8, "oxygen_bond_angstrom": 2.227, "share_of_its_oxygens_on_Si": 0.5, "share_of_its_oxygens_on_Hf": 0.5}, "Ho": {"effective_coordination_number": 5.42, "oxygen_bond_angstrom": 2.253, "share_of_its_oxygens_on_Si": 0.46, "share_of_its_oxygens_on_Hf": 0.68}}, "Si_O_Si_bridges": 38, "oxygens_on_one_Si": 19, "O_O_bonds": 0}, "structure_from_the_learned_potentials": {"cell_angstrom": [10.5, 10.5, 30.0], "elements": "O O O Si O O O Si Si Si O O O O Si O O O O O O O O O O Si Si O O O Si Si O Si O O Si O O O Si Si Si O Si O O Si O O O O O O O O Si O Si O O Si Si O Si O Si Si O Si O O O Hf O O Hf O O Hf O O O Hf O O Hf Hf Hf O O Hf Hf O O O Hf Hf O O O O O O O Hf O Hf Hf Hf O O O O O O O Hf O O Hf O O Hf O Hf O O O Hf Hf O Hf O O O O O O O O Hf Hf O O O O O Gd O Gd O O Ho O O Ho O O Ho Ho O Ho Ho", "tags": "10011101101011011000001010011010111000100000101001110010001011000011011122122111111212222111221121222212211112121222111122112111111121211222212111111111111111111111", "positions_angstrom": [[6.7, 10.08, 12.656], [8.244, 7.063, 5.497], [1.873, 1.411, 7.316], [9.818, 3.668, 16.79], [6.496, 5.579, 15.245], [2.479, 6.216, 10.426], [1.326, 9.439, 7.585], [7.731, 6.409, 11.374], [9.884, 2.598, 9.985], [7.905, 9.722, 8.792], [9.462, 2.653, 17.98], [9.821, 8.393, 6.775], [9.108, 6.575, 12.219], [8.911, 1.756, 10.911], [4.308, 3.884, 6.705], [2.119, 5.674, 12.878], [5.595, 3.49, 10.638], [9.495, 9.501, 9.122], [7.973, 9.884, 5.581], [5.726, 4.216, 5.982], [7.394, 2.097, 5.849], [3.8, 10.243, 7.81], [0.88, 2.47, 10.643], [7.485, 3.846, 7.898], [7.652, 6.002, 9.788], [7.238, 3.66, 6.285], [0.405, 1.994, 7.065], [2.932, 0.976, 11.68], [5.521, 3.421, 13.419], [1.698, 5.361, 8.052], [5.873, 10.308, 15.889], [2.68, 9.256, 8.433], [3.075, 3.708, 10.904], [3.034, 9.84, 11.416], [2.168, 8.952, 12.414], [7.784, 0.582, 7.911], [1.443, 4.853, 6.521], [3.001, 4.612, 6.011], [7.148, 5.075, 12.211], [8.394, 4.509, 5.507], [8.338, 4.94, 8.756], [3.43, 1.327, 7.706], [1.965, 6.646, 8.991], [0.536, 7.417, 9.048], [6.199, 9.2, 11.435], [4.382, 4.26, 8.309], [9.35, 4.134, 9.764], [0.031, 8.687, 8.178], [7.431, 8.528, 7.754], [2.351, 9.677, 9.94], [7.229, 9.413, 15.702], [4.586, 9.344, 11.264], [0.649, 3.451, 6.428], [0.347, 5.81, 5.718], [6.973, 9.755, 10.082], [4.195, 2.248, 6.618], [9.213, 5.822, 6.033], [9.158, 5.789, 7.66], [5.708, 4.279, 12.117], [9.852, 1.128, 6.185], [4.598, 5.489, 11.948], [2.097, 2.35, 11.665], [8.248, 0.815, 6.357], [3.086, 7.684, 8.372], [8.273, 8.459, 6.338], [10.147, 2.132, 8.461], [3.038, 5.34, 11.636], [4.304, 3.349, 9.68], [3.798, 1.894, 9.178], [3.463, 6.025, 17.518], [1.787, 2.867, 13.11], [6.685, 7.634, 11.566], [9.195, 1.031, 22.228], [5.271, 9.868, 22.928], [3.414, 3.203, 15.927], [3.997, 2.725, 24.126], [5.47, 6.188, 22.616], [7.657, 1.015, 19.147], [9.581, 7.836, 21.76], [1.949, 4.522, 20.397], [2.027, 8.63, 18.284], [7.328, 7.135, 18.455], [6.37, 2.951, 17.671], [2.891, 7.751, 23.872], [0.649, 8.396, 15.274], [1.103, 4.401, 22.433], [5.364, 2.655, 22.586], [7.825, 0.988, 23.764], [0.433, 6.397, 22.416], [4.407, 8.45, 19.326], [0.057, 5.358, 20.268], [5.845, 0.615, 19.68], [2.651, 4.404, 23.735], [3.452, 9.706, 24.321], [8.98, 3.705, 21.937], [7.214, 6.979, 21.537], [0.032, 2.599, 22.692], [2.26, 1.054, 20.289], [6.07, 8.136, 23.417], [6.919, 5.976, 24.113], [3.857, 4.308, 22.09], [6.385, 4.374, 22.209], [9.598, 9.258, 13.217], [8.785, 9.509, 23.726], [1.196, 8.346, 22.963], [0.188, 9.605, 18.605], [5.216, 5.936, 20.31], [2.367, 2.193, 17.285], [3.735, 9.45, 17.457], [8.046, 7.61, 23.287], [0.829, 2.564, 20.74], [9.193, 2.658, 24.245], [9.548, 10.152, 17.125], [1.52, 2.734, 24.298], [1.621, 6.16, 24.177], [1.175, 0.742, 22.757], [6.048, 9.493, 20.878], [6.155, 7.638, 19.958], [2.683, 6.027, 18.978], [9.848, 5.175, 17.462], [10.282, 9.838, 22.164], [3.924, 7.778, 22.214], [9.791, 10.115, 20.251], [5.844, 4.13, 19.169], [6.208, 0.045, 24.503], [0.322, 6.815, 16.383], [2.821, 0.455, 16.579], [8.752, 7.265, 15.634], [0.13, 5.643, 14.738], [2.752, 7.891, 20.168], [9.08, 6.048, 19.133], [3.818, 0.573, 19.138], [7.957, 4.302, 23.611], [1.809, 9.622, 20.69], [6.488, 0.927, 22.199], [2.147, 6.361, 21.314], [2.754, 3.121, 19.13], [6.718, 2.741, 24.094], [9.349, 6.034, 23.623], [3.874, 0.929, 22.25], [4.076, 6.016, 24.135], [9.273, 9.37, 15.208], [2.75, 1.124, 23.896], [10.134, 7.581, 18.263], [0.812, 3.194, 16.331], [5.748, 10.284, 17.63], [1.199, 0.914, 18.634], [5.48, 2.536, 20.377], [8.524, 0.603, 12.681], [4.694, 9.289, 15.574], [5.544, 3.547, 15.667], [8.902, 0.812, 14.816], [7.802, 4.499, 19.463], [8.954, 2.441, 20.062], [4.253, 7.37, 17.073], [2.22, 5.861, 16.447], [1.934, 4.295, 14.661], [4.68, 4.94, 17.609], [8.675, 3.591, 15.654], [8.011, 1.395, 16.859], [0.607, 7.663, 13.042], [6.118, 1.322, 15.489], [8.435, 5.439, 14.28], [6.46, 7.366, 16.328]]}, "structure_after_r2SCAN": {"cell_angstrom": [10.5, 10.5, 30.0], "elements": "O O O Si O O O Si Si Si O O O O Si O O O O O O O O O O Si Si O O O Si Si O Si O O Si O O O Si Si Si O Si O O Si O O O O O O O O Si O Si O O Si Si O Si O Si Si O Si O O O Hf O O Hf O O Hf O O O Hf O O Hf Hf Hf O O Hf Hf O O O Hf Hf O O O O O O O Hf O Hf Hf Hf O O O O O O O Hf O O Hf O O Hf O Hf O O O Hf Hf O Hf O O O O O O O O Hf Hf O O O O O Gd O Gd O O Ho O O Ho O O Ho Ho O Ho Ho", "tags": "10011101101011011000001010011010111000100000101001110010001011000011011122122111111212222111221121222212211112121222111122112111111121211222212111111111111111111111", "positions_angstrom": [[6.563, 10.071, 12.647], [8.244, 7.063, 5.497], [1.873, 1.411, 7.316], [9.67, 3.641, 16.614], [6.406, 5.572, 15.118], [2.466, 6.196, 10.421], [1.326, 9.439, 7.585], [7.714, 6.43, 11.325], [9.89, 2.628, 9.967], [7.905, 9.722, 8.792], [9.26, 2.631, 17.791], [9.821, 8.393, 6.775], [9.095, 6.608, 12.15], [8.887, 1.815, 10.878], [4.308, 3.884, 6.705], [2.174, 5.662, 12.888], [5.634, 3.49, 10.558], [9.495, 9.501, 9.122], [7.973, 9.884, 5.581], [5.726, 4.216, 5.982], [7.394, 2.097, 5.849], [3.8, 10.243, 7.81], [0.89, 2.494, 10.601], [7.485, 3.846, 7.898], [7.62, 6.015, 9.747], [7.238, 3.66, 6.285], [0.405, 1.994, 7.065], [2.91, 0.961, 11.672], [5.538, 3.339, 13.275], [1.698, 5.361, 8.052], [5.731, 10.248, 15.727], [2.68, 9.256, 8.433], [3.095, 3.693, 10.905], [2.989, 9.827, 11.396], [2.121, 8.92, 12.375], [7.784, 0.582, 7.911], [1.443, 4.853, 6.521], [3.001, 4.612, 6.011], [7.157, 5.078, 12.151], [8.394, 4.509, 5.507], [8.338, 4.94, 8.756], [3.43, 1.327, 7.706], [1.965, 6.646, 8.991], [0.536, 7.417, 9.048], [6.133, 9.183, 11.406], [4.382, 4.26, 8.309], [9.369, 4.169, 9.762], [0.031, 8.687, 8.178], [7.431, 8.528, 7.754], [2.306, 9.703, 9.921], [7.097, 9.371, 15.541], [4.53, 9.31, 11.183], [0.649, 3.451, 6.428], [0.347, 5.81, 5.718], [6.985, 9.752, 10.098], [4.195, 2.248, 6.618], [9.213, 5.822, 6.033], [9.158, 5.789, 7.66], [5.731, 4.27, 12.029], [9.852, 1.128, 6.185], [4.63, 5.486, 11.862], [2.084, 2.341, 11.64], [8.248, 0.815, 6.357], [3.086, 7.684, 8.372], [8.273, 8.459, 6.338], [10.147, 2.132, 8.461], [3.056, 5.336, 11.622], [4.302, 3.346, 9.667], [3.798, 1.894, 9.178], [3.332, 5.989, 17.377], [1.724, 2.852, 13.074], [6.646, 7.63, 11.55], [8.932, 0.996, 21.979], [5.009, 9.833, 22.68], [3.276, 3.182, 15.793], [3.735, 2.69, 23.878], [5.208, 6.153, 22.368], [7.459, 0.982, 18.983], [9.318, 7.8, 21.527], [1.731, 4.486, 20.203], [1.836, 8.537, 18.015], [7.141, 7.11, 18.259], [6.207, 2.892, 17.552], [2.628, 7.716, 23.624], [0.525, 8.391, 15.172], [0.84, 4.366, 22.185], [5.102, 2.62, 22.337], [7.562, 0.953, 23.516], [0.171, 6.362, 22.167], [4.158, 8.475, 19.171], [-0.166, 5.33, 20.053], [5.644, 0.598, 19.485], [2.388, 4.369, 23.487], [3.189, 9.671, 24.073], [8.725, 3.677, 21.707], [6.944, 6.958, 21.298], [-0.23, 2.564, 22.444], [2.046, 1.043, 20.065], [5.808, 8.102, 23.169], [6.657, 5.941, 23.865], [3.594, 4.273, 21.842], [6.123, 4.339, 21.96], [9.524, 9.258, 13.116], [8.522, 9.474, 23.478], [0.934, 8.311, 22.715], [0.039, 9.571, 18.434], [4.978, 5.935, 20.08], [2.242, 2.126, 17.112], [3.558, 9.403, 17.273], [7.783, 7.575, 23.039], [0.584, 2.523, 20.511], [8.931, 2.623, 23.997], [9.358, 10.111, 17.001], [1.257, 2.699, 24.05], [1.359, 6.125, 23.928], [0.912, 0.707, 22.509], [5.824, 9.456, 20.664], [5.922, 7.626, 19.719], [2.495, 5.971, 18.804], [9.688, 5.158, 17.271], [10.02, 9.803, 21.916], [3.662, 7.743, 21.966], [9.558, 10.058, 20.021], [5.661, 4.1, 19.008], [5.946, 0.01, 24.255], [0.226, 6.819, 16.29], [2.649, 0.394, 16.383], [8.647, 7.265, 15.519], [0.045, 5.674, 14.623], [2.523, 7.838, 19.96], [8.875, 6.026, 18.921], [3.618, 0.576, 18.911], [7.694, 4.267, 23.363], [1.559, 9.585, 20.386], [6.225, 0.892, 21.951], [1.898, 6.328, 21.116], [2.548, 3.055, 18.977], [6.456, 2.706, 23.846], [9.087, 5.999, 23.375], [3.612, 0.894, 22.002], [3.813, 5.981, 23.886], [9.147, 9.344, 15.104], [2.488, 1.09, 23.648], [9.962, 7.552, 18.125], [0.68, 3.168, 16.222], [5.584, 10.211, 17.468], [1.007, 0.888, 18.41], [5.26, 2.504, 20.173], [8.409, 0.618, 12.61], [4.551, 9.224, 15.417], [5.44, 3.523, 15.521], [8.801, 0.787, 14.745], [7.612, 4.474, 19.258], [8.722, 2.448, 19.839], [4.175, 7.319, 16.983], [2.11, 5.875, 16.287], [1.799, 4.295, 14.588], [4.516, 4.875, 17.464], [8.569, 3.589, 15.441], [7.85, 1.326, 16.733], [0.53, 7.683, 12.998], [5.988, 1.272, 15.371], [8.363, 5.463, 14.198], [6.32, 7.358, 16.161]]}, "notes_on_the_results": {"known_limit": "Where our DFT code holds a lanthanide's 4f shell in the core, it uses pslibrary's PAW files with an added f projector. That projector was set by agreement with VASP, so a repeat in VASP isn't wholly independent. "}, "run_times": ["melt and quench of 2 cells with the learned potential PET-MAD, 64 runs (164 atoms): 2,476 to 5,236 s each on 4 vCPUs (AMD EPYC, Intel Xeon).", "r²SCAN relaxation in VASP, 128 runs (164 atoms): 1,748 to 6,874 s each on 16 vCPUs (AMD EPYC, Intel Xeon).", "HSE06 single point in VASP, 4 runs (164 atoms): 1,313 to 2,103 s each on 16 vCPUs (AMD EPYC, Intel Xeon)."]}